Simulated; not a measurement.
{"material": "amorphous SiO₂/largely crystalline HfO₂ with an oxide layer of 75% C and 25% La", "family": "dipole layers between amorphous silica and largely crystalline hafnia", "design": {"dopant": "La", "codopant": "C", "share": 75}, "added_cations_1e14_per_cm2": {"C": 5.44, "La": 1.81}, "method": "Learned potentials made this structure. NEP89 quenched the two films, and PET-MAD relaxed them, and then, with every mass set to 25 u, melted the middle of the stack at 5000 K, held it at 3200 K for 4.5 ps, cooled it to 1400 K in 9 ps and then to 100 K, and relaxed it. r²SCAN at 500 eV (PAW, Γ point, dipole correction) then relaxed it for up to 12 steps, towards 0.12 eV/Å. Atoms tagged 0 stayed where the potentials put them, and those tagged 2 moved as one body. The undoped stacks' and crystalline oxides' values were calculated beforehand in the DFT code, with the same PAW files. A threshold shift is the vacuum step of a blank, which is the same stack with a layer of HfO₂, less this stack's. In trials with C alone, no chain of bonds joined the silica to the hafnia in 12 of 16 cells. The shift of such a cell is that of two separate faces with the oxide between them, and not of a bonded gate stack. About half of the carbon was free CO₂.", "check_against_measurements": "This method missed its check: for six elements, differences between mean shifts were 0.32 V off, where 0.25 was allowed and predicting no change gives 0.44. That supports a large change's direction, and not its size. The other quantities are unchecked.", "limits": "There is no silicon channel, gate metal or fixed charge, and the layer was put at the interface by hand. The potentials have no explicit long-range electrostatics. PET-MAD's energies favour large dipoles more than r²SCAN's do, so it probably exaggerates differences between layers. The slab's free faces can set its gap. The melt's height is fixed by an assumed volume for each oxide, which the added thickness mostly repeats.", "note": "This is one small glass. Its step scatters from glass to glass by 0.6 to 1.2 V, depending on the layer, so only the mean of many is a prediction. A state's shares are as the DFT code divides it among the atoms, and another division would give other shares.", "zero_of_the_shifts": "The blank only adds HfO₂ to HfO₂, which should shift nothing, yet its vacuum step lies 0.26 ± 0.05 V from that of the stack with no layer, for an unknown cause. So the zero of these shifts is unsure by about that much, and those from the blank were mostly more negative than the measured ones.", "r2SCAN": {"vacuum_step_hafnia_less_silica_eV": -2.167, "slab_gap_eV": 3.446, "highest_filled_state_shares": {"O": 0.94, "Si": 0.05, "Hf": 0.0, "C": 0.0, "La": 0.01}, "lowest_empty_state_shares": {"O": 0.39, "Si": 0.0, "Hf": 0.61, "C": 0.0, "La": 0.0}, "threshold_shift_V": 0.798, "largest_force_left_eV_per_angstrom": 0.447, "dopants": {"C": {"effective_coordination_number": 2.44, "oxygen_bond_angstrom": 1.22, "share_of_its_oxygens_on_Si": 0.07, "share_of_its_oxygens_on_Hf": 0.27}, "La": {"effective_coordination_number": 5.59, "oxygen_bond_angstrom": 2.427, "share_of_its_oxygens_on_Si": 0.25, "share_of_its_oxygens_on_Hf": 0.42}}, "Si_O_Si_bridges": 45, "oxygens_on_one_Si": 5, "O_O_bonds": 0}, "structure_from_the_learned_potentials": {"cell_angstrom": [10.5, 10.5, 30.0], "elements": "O O Si O O O O Si Si O O Si O O O Si O O Si Si Si O O Si O O O Si O O Si Si O O O O O Si Si O O O Si Si O O Si O O Si O O O O O O O O O Si O Si Si O O O O Si Si O O Si Hf O O O Hf Hf O O O Hf O Hf O Hf Hf O O Hf Hf O O O O Hf O O O O Hf Hf O Hf Hf O O O O O O O O O Hf Hf Hf Hf O O O O O Hf O O Hf O O O O Hf O O O Hf Hf O O O Hf O O O C O C O O O O O O C O O La O C O O O O C C La O", "tags": "10001011101011000110110111110011001110110101000100010101111001010000100011221212111121222222212221121212211211221112122212211111111212221122122111111111111111111111111", "positions_angstrom": [[9.09, 2.108, 10.711], [0.514, 7.755, 7.984], [7.578, 5.099, 6.022], [5.448, 2.96, 7.376], [10.086, 10.243, 11.221], [6.96, 9.418, 5.805], [9.362, 6.291, 12.529], [9.708, 2.828, 12.02], [3.416, 0.09, 9.401], [1.35, 4.02, 5.438], [1.63, 9.946, 12.948], [0.034, 3.964, 6.422], [2.655, 0.364, 10.786], [4.352, 1.431, 14.911], [3.249, 5.728, 5.668], [6.077, 6.374, 8.276], [7.47, 6.648, 5.449], [10.079, 6.076, 9.908], [9.107, 0.577, 10.198], [3.808, 7.034, 6.432], [5.031, 2.949, 11.032], [0.087, 4.1, 11.61], [5.039, 7.69, 5.604], [6.879, 3.449, 13.233], [1.418, 6.328, 11.852], [7.65, 10.344, 10.377], [5.947, 1.775, 10.406], [5.633, 5.918, 11.371], [6.71, 7.757, 7.709], [0.316, 5.029, 7.614], [6.256, 0.329, 9.711], [2.931, 9.808, 11.987], [4.504, 6.445, 7.806], [2.979, 3.756, 7.509], [8.437, 3.321, 12.876], [4.251, 10.388, 12.788], [4.479, 9.405, 15.855], [4.164, 3.02, 8.333], [10.42, 5.738, 11.504], [9.77, 9.925, 13.936], [4.05, 3.232, 5.185], [2.089, 6.378, 9.371], [5.555, 2.891, 5.77], [0.158, 0.09, 12.73], [9.461, 0.794, 8.616], [3.743, 1.508, 8.742], [9.966, 0.881, 7.087], [4.888, 9.936, 9.772], [0.534, 10.145, 6.774], [2.902, 4.169, 5.918], [2.411, 9.718, 8.514], [6.195, 6.145, 9.859], [6.595, 4.036, 5.258], [5.995, 4.139, 11.756], [0.008, 2.388, 6.81], [6.248, 1.937, 13.237], [6.351, 6.705, 12.498], [4.012, 5.975, 11.268], [2.984, 8.343, 11.26], [0.559, 6.25, 8.625], [9.084, 4.483, 5.857], [4.679, 1.392, 13.348], [1.488, 8.949, 7.428], [4.387, 3.734, 9.771], [8.576, 0.774, 6.277], [6.12, 1.372, 5.595], [6.996, 5.216, 7.558], [7.029, 0.372, 6.531], [2.639, 6.763, 10.886], [2.605, 8.134, 6.542], [6.599, 0.377, 8.156], [6.583, 7.89, 6.085], [6.825, 1.913, 18.942], [2.819, 9.088, 21.223], [6.45, 5.553, 24.806], [1.531, 0.305, 23.0], [4.144, 4.008, 20.687], [2.642, 9.052, 23.282], [8.199, 3.747, 19.003], [9.308, 3.803, 22.802], [9.0, 8.53, 15.466], [1.503, 5.442, 19.118], [8.578, 2.022, 21.071], [9.42, 3.844, 20.617], [4.008, 2.055, 24.771], [4.382, 1.174, 16.895], [0.055, 0.301, 24.388], [4.061, 0.305, 22.806], [9.256, 2.054, 24.762], [2.645, 2.054, 23.291], [7.892, 5.552, 23.279], [9.255, 5.557, 24.758], [6.451, 9.048, 24.807], [3.28, 0.242, 18.883], [1.199, 2.053, 24.815], [5.306, 0.299, 24.392], [4.058, 3.802, 22.807], [7.774, 7.284, 19.264], [5.956, 0.801, 20.335], [6.777, 3.8, 23.0], [3.797, 7.354, 20.65], [5.305, 7.3, 24.385], [0.333, 9.707, 15.949], [5.306, 3.801, 24.392], [7.894, 2.052, 23.284], [8.056, 5.461, 21.144], [8.246, 0.24, 19.007], [1.528, 3.803, 23.001], [2.528, 7.238, 19.134], [5.937, 3.485, 20.047], [9.305, 7.301, 22.795], [6.778, 0.301, 22.997], [2.755, 5.546, 21.174], [8.058, 9.126, 21.135], [6.865, 5.304, 19.393], [0.053, 3.802, 24.39], [9.459, 0.169, 20.568], [2.642, 5.554, 23.285], [1.198, 5.555, 24.809], [9.31, 0.306, 22.8], [10.469, 5.78, 20.381], [4.056, 7.3, 22.801], [6.45, 2.049, 24.811], [4.144, 0.116, 20.683], [3.164, 2.053, 20.96], [0.565, 0.711, 19.446], [2.033, 2.06, 19.07], [5.69, 7.896, 17.89], [0.667, 3.419, 19.827], [0.541, 4.724, 17.411], [3.027, 3.99, 19.051], [0.053, 7.302, 24.382], [10.404, 8.797, 20.072], [1.525, 7.303, 22.99], [4.008, 9.05, 24.757], [7.892, 9.051, 23.277], [6.737, 9.221, 19.139], [5.184, 5.859, 20.378], [6.776, 7.302, 22.99], [1.2, 9.049, 24.807], [9.198, 7.344, 20.659], [9.257, 9.053, 24.752], [4.006, 5.555, 24.762], [5.994, 0.113, 17.845], [5.988, 6.944, 17.07], [3.249, 5.832, 16.888], [2.291, 7.232, 14.411], [0.082, 1.713, 12.839], [3.34, 7.52, 14.018], [1.261, 6.938, 14.855], [6.288, 9.273, 14.41], [4.039, 2.429, 12.206], [0.271, 6.839, 17.817], [3.537, 4.998, 16.127], [3.8, 4.197, 15.348], [2.563, 1.932, 17.202], [7.914, 6.513, 14.254], [6.207, 5.75, 17.551], [5.404, 9.25, 15.148], [5.21, 8.816, 20.365], [6.054, 7.133, 15.843], [6.704, 4.485, 14.376], [5.532, 2.568, 17.587], [9.884, 9.351, 15.181], [10.355, 5.794, 17.085], [1.224, 9.131, 18.198], [9.436, 5.811, 16.278]]}, "structure_after_r2SCAN": {"cell_angstrom": [10.5, 10.5, 30.0], "elements": "O O Si O O O O Si Si O O Si O O O Si O O Si Si Si O O Si O O O Si O O Si Si O O O O O Si Si O O O Si Si O O Si O O Si O O O O O O O O O Si O Si Si O O O O Si Si O O Si Hf O O O Hf Hf O O O Hf O Hf O Hf Hf O O Hf Hf O O O O Hf O O O O Hf Hf O Hf Hf O O O O O O O O O Hf Hf Hf Hf O O O O O Hf O O Hf O O O O Hf O O O Hf Hf O O O Hf O O O C O C O O O O O O C O O La O C O O O O C C La O", "tags": "10001011101011000110110111110011001110110101000100010101111001010000100011221212111121222222212221121212211211221112122212211111111212221122122111111111111111111111111", "positions_angstrom": [[9.002, 2.109, 10.699], [0.514, 7.755, 7.984], [7.578, 5.099, 6.022], [5.448, 2.96, 7.376], [10.07, 10.257, 11.156], [6.96, 9.418, 5.805], [9.141, 6.325, 12.428], [9.558, 2.826, 12.037], [3.393, 0.099, 9.408], [1.35, 4.02, 5.438], [1.516, 9.971, 12.949], [0.034, 3.964, 6.422], [2.564, 0.346, 10.76], [3.831, 1.586, 14.738], [3.249, 5.728, 5.668], [6.077, 6.374, 8.276], [7.47, 6.648, 5.449], [10.023, 6.066, 9.865], [9.062, 0.586, 10.173], [3.808, 7.034, 6.432], [4.996, 2.972, 10.988], [-0.087, 4.119, 11.651], [5.039, 7.69, 5.604], [6.725, 3.509, 13.262], [1.257, 6.337, 11.852], [7.617, 10.342, 10.377], [5.938, 1.792, 10.417], [5.484, 5.923, 11.332], [6.71, 7.757, 7.709], [0.316, 5.029, 7.614], [6.232, 0.341, 9.709], [2.813, 9.81, 11.98], [4.504, 6.445, 7.806], [2.979, 3.756, 7.509], [8.255, 3.221, 12.89], [4.127, 10.434, 12.754], [3.761, 9.519, 15.642], [4.164, 3.02, 8.333], [10.257, 5.748, 11.477], [9.535, 9.861, 13.746], [4.05, 3.232, 5.185], [2.047, 6.373, 9.392], [5.555, 2.891, 5.77], [0.049, 0.104, 12.681], [9.461, 0.794, 8.616], [3.743, 1.508, 8.742], [9.966, 0.881, 7.087], [4.861, 9.954, 9.794], [0.534, 10.145, 6.774], [2.902, 4.169, 5.918], [2.411, 9.718, 8.514], [6.13, 6.124, 9.856], [6.595, 4.036, 5.258], [5.9, 4.18, 11.758], [0.008, 2.388, 6.81], [5.987, 2.043, 13.34], [6.088, 6.855, 12.415], [3.867, 5.92, 11.258], [2.884, 8.326, 11.307], [0.559, 6.25, 8.625], [9.084, 4.483, 5.857], [4.431, 1.484, 13.271], [1.488, 8.949, 7.428], [4.404, 3.776, 9.729], [8.576, 0.774, 6.277], [6.12, 1.372, 5.595], [6.996, 5.216, 7.558], [7.029, 0.372, 6.531], [2.517, 6.754, 10.924], [2.605, 8.134, 6.542], [6.599, 0.377, 8.156], [6.583, 7.89, 6.085], [6.099, 1.998, 18.699], [2.071, 9.166, 20.92], [5.682, 5.63, 24.519], [0.763, 0.382, 22.713], [3.419, 4.08, 20.411], [1.874, 9.129, 22.995], [7.465, 3.847, 18.718], [8.54, 3.88, 22.514], [8.614, 8.778, 15.433], [0.778, 5.521, 18.961], [7.798, 2.1, 20.784], [8.652, 3.93, 20.346], [3.24, 2.132, 24.483], [3.647, 1.308, 16.685], [-0.712, 0.379, 24.1], [3.293, 0.383, 22.519], [8.489, 2.132, 24.474], [1.877, 2.132, 23.004], [7.124, 5.629, 22.991], [8.487, 5.635, 24.47], [5.684, 9.125, 24.519], [2.544, 0.354, 18.596], [0.431, 2.13, 24.527], [4.539, 0.376, 24.104], [3.291, 3.879, 22.52], [7.045, 7.343, 18.971], [5.214, 0.884, 20.088], [6.01, 3.878, 22.712], [3.092, 7.434, 20.373], [4.537, 7.377, 24.097], [0.016, 9.886, 15.791], [4.538, 3.878, 24.105], [7.126, 2.129, 22.996], [7.286, 5.547, 20.86], [7.518, 0.307, 18.726], [0.76, 3.88, 22.713], [1.871, 7.274, 18.835], [5.22, 3.566, 19.82], [8.538, 7.379, 22.508], [6.01, 0.378, 22.709], [2.006, 5.626, 20.899], [7.291, 9.191, 20.849], [6.115, 5.382, 19.088], [-0.715, 3.88, 24.102], [8.709, 0.242, 20.29], [1.874, 5.632, 22.997], [0.43, 5.632, 24.521], [8.542, 0.384, 22.512], [9.733, 5.839, 20.23], [3.288, 7.377, 22.513], [5.683, 2.126, 24.523], [3.402, 0.21, 20.4], [2.405, 2.13, 20.688], [-0.173, 0.796, 19.198], [1.27, 2.169, 18.787], [5.058, 8.03, 17.508], [-0.104, 3.51, 19.55], [-0.09, 4.863, 17.178], [2.288, 4.071, 18.808], [-0.715, 7.379, 24.094], [9.664, 8.892, 19.87], [0.757, 7.38, 22.702], [3.24, 9.128, 24.469], [7.124, 9.129, 22.989], [6.01, 9.295, 18.835], [4.444, 5.929, 20.102], [6.008, 7.379, 22.702], [0.432, 9.127, 24.519], [8.453, 7.415, 20.368], [8.489, 9.13, 24.464], [3.239, 5.632, 24.474], [5.254, 0.239, 17.61], [5.347, 7.03, 16.725], [2.657, 5.756, 16.48], [1.714, 7.318, 14.321], [-0.05, 1.714, 12.849], [2.823, 7.41, 14.001], [0.622, 7.216, 14.7], [5.89, 9.672, 14.721], [3.894, 2.461, 12.053], [-0.51, 6.926, 17.76], [2.993, 5.033, 15.626], [3.303, 4.349, 14.749], [1.826, 2.079, 16.935], [7.626, 6.748, 14.094], [5.445, 5.847, 17.276], [4.84, 9.516, 15.179], [4.455, 8.904, 20.032], [5.501, 7.178, 15.508], [6.587, 4.622, 14.327], [4.77, 2.703, 17.402], [9.555, 9.492, 15.052], [9.662, 5.906, 16.954], [0.587, 9.216, 18.04], [8.733, 5.94, 16.16]]}, "run_times": ["melt and quench of 2 cells with the learned potential PET-MAD, 64 runs (167 atoms): 2,798 to 6,594 s each on 4 vCPUs (AMD EPYC, Intel Xeon).", "r²SCAN relaxation, 121 runs (167 atoms): 194 to 1,022 s each on 16 vCPUs (AMD EPYC, Intel Xeon).", "HSE06 single point, 4 runs (167 atoms): 457 to 934 s each on 16 vCPUs (AMD EPYC, Intel Xeon)."]}